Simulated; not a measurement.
{"formula": "SiO2", "space_group": "C222_1", "property": "lattice thermal conductivity", "of": {"temperature_K": 300}, "method": {"name": "the phonons' Boltzmann equation by relaxation times, with three-phonon and isotope scattering, and wave-like tunnelling between branches, on forces from r²SCAN", "program": "The DFT code and phono3py 4.13, with our own scripts for the force constants", "known_error": "In our tests near 300 K, some in PBEsol, crystals that were too anharmonic for this method or had imaginary modes came out at 0.3 to 4 times the measured value."}, "notes": ["An element's sites are numbered in the order in which the structure lists them.", "Wavevectors q are in the reciprocal axes of the conventional cell.", "The remaining notes are on the crystal's structure and ground state.", "The gap in r²SCAN is typically 20 to 30% too narrow, by our tests."], "caution": "Some of these results are doubtful; see the notes after them.", "structure": {"cell": {"a": 4.932, "b": 8.827, "c": 8.202}, "sites": [["Si", "8c", 0.0914, 0.1639, 0.0628], ["O", "4a", 0.1912, 0, 0], ["O", "4b", 0, 0.1544, 0.25], ["O", "8c", 0.1593, 0.2187, 0.549]], "relaxed_in": "r²SCAN", "starting_structure": "a calculated one from the Materials Project"}, "values": {"conductivity_W_per_m_K": null}, "ground_state": {"method": "r²SCAN", "program": "dft", "energy_above_hull_meV_per_atom": 9, "magnetic_order": "none"}, "notes_on_the_results": {"notes": ["The conductivity isn't settled, since the fitted force constants give imaginary phonons, among them one of 18i cm⁻¹ at q = (0, 1, 2/5) (in the Brillouin zone of C222_1), with 72% of its kinetic energy on O (34% on O2 and 21% on O3) and 28% on Si, so the crystal may be unstable at 0 K in this method, though the error from the fit or the k-points can be as large in a soft mode.", "With the imaginary modes simply left out, phono3py gives 3.1 W/(m K) at 300 K, as a mean over directions, with principal values from 2.9 to 3.5. That is by relaxation times and tunnelling, and without four-phonon scattering. It may be far off, and counts as no value. In our test in DFT, five real crystals with modes of up to 110i cm⁻¹ came out at 0.3 to 1.9 times their measured conductivities.", "Its harmonic spectrum, by frozen waves, leaves it unsettled whether any mode is imaginary. The lowest came out at 15i cm⁻¹ at q = (0, 1, 3/8).", "The remaining notes are on the crystal's structure and ground state.", "The crystal's relaxation moved far from the starting structure.", "The crystal lies 9 meV per atom above another structure of this formula, a measured one (COD 9005017) in space group P3_221."]}, "run_times": {"this_property": ["Drawing of randomly displaced supercells: 2 s on 4 vCPUs (Intel Xeon).", "r²SCAN single point, 72 runs: from 9 s (36 atoms, 2×2×2 k-mesh) to 21 s (60 atoms, 4 k-points) on 4 vCPUs (AMD EPYC), summing to 16 min.", "r²SCAN single point, 50 runs: from 6 s (48 atoms, 2×2×2 k-mesh) to 10 s (60 atoms, 6 k-points) on 16 vCPUs (AMD EPYC), summing to 6.2 min.", "r²SCAN DFPT permittivity and Born charges with their ground state (12 atoms, 48 k-points, further k-points of its own for the field's response): 6 s on 16 vCPUs (AMD EPYC).", "phono3py, harmonic phonons, after a fit of force constants to given forces (12 atoms, 770 q-points): 41 s on 16 vCPUs (AMD EPYC).", "phono3py, phonon Boltzmann transport by relaxation times with three-phonon scattering, after a fit of force constants to given forces (12 atoms, 770 q-points): 2.6 min on 16 vCPUs (AMD EPYC).", "Together these used 3.6 vCPU-hours."]}}